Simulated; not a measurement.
{"material": "amorphous B₃₉Si₃₇Ge₂₄ oxide", "family": "silicate glasses and oxynitrides", "design": {"base": "Si", "second": "B", "second_percent": 39, "third": "Ge", "third_percent": 24, "fourth": null, "fourth_percent": 0, "nitrogen": 0}, "nominal_atomic_percent": {"B": 13.9, "Ge": 8.56, "O": 64.35, "Si": 13.19}, "method": "One cell of this glass, which learned potentials quenched from the melt and DFT then relaxed. One cell's values scatter about the glass's. Springs kept the hot anions from pairing. So fast a quench leaves more disorder than a real glass has, and the composition may really crystallise or unmix. VASP then calculated the cells in r²SCAN+rVV10 at one k-point, without spin. A cell counts as relaxed if no force is over 0.15 eV/Å. A learned potential proposes how the ions follow a strain or a field, and directions in which it slides are pinned. That can leave one cell's modulus a fifth too high. The moduli are Voigt's averages, an upper bound. Neighbours are counted within 1.32 times the cation's usual distance to its three nearest anions, and their means are over the cations. The mean bond length averages each kind of bond's median. The formation energy is from the elements' crystals and molecules, whose runs had their own cutoff and k-meshes, with no correction. The electrons' responses are plain r²SCAN's. The spectrum is of independent electrons on a finer mesh, with the empty bands raised by HSE06's shift. Tauc's line is fitted where α is 30,000 to 200,000 per cm, and no gap is given where it ends well below the cells' lowest transitions. The index is at 633 nm, from ε∞ in a finite field, with that spectrum's dispersion.", "check_against_measurements": {"summary": "Against measurements on dense films and bulk glasses of oxides and oxynitrides, this method's mean error, and its root-mean-square error in a change, were: density 1% low and 5% (45 cases); Young's modulus 18% low and 21% (29 cases); index 1% high and 3% (34 cases); dielectric constant κ 3% low and 37% (76 cases); Tauc gap 13% low and 23% (31 cases, and 1 with no value). Over amorphous materials of all sorts, they were 1% high and 2% for 50 bond lengths, and 1% high and 13% for 53 coordination numbers. No formation energy or thermal conductivity was compared.", "properties": {"density": {"bar": "met", "least_change_taken_as_resolved": "12%"}, "Young's modulus": {"bar": "missed, with an error in a change of 21% (23% among films), against a bar of 11% and 64% for predicting no change", "least_change_taken_as_resolved": "26%"}, "refractive index": {"bar": "missed, with an error in a change of 4.1% among films, against a bar of 3.5% and 19% for predicting no change", "least_change_taken_as_resolved": "7%"}, "dielectric constant κ": {"bar": "missed, with an error in a change of 37% (45% among films), against a bar of 15% and 90% for predicting no change", "least_change_taken_as_resolved": "57%"}, "Tauc gap": {"bar": "missed, with an error in a change of 23%, against a bar of 9% and 39% for predicting no change", "least_change_taken_as_resolved": "26%"}, "mean bond length": {"bar": "missed, with an error in a change of 2.7% among films, against a bar of 2% and 22% for predicting no change", "least_change_taken_as_resolved": "4%"}, "mean coordination number": {"bar": "missed, with an error in a change of 13% (15% among films), against a bar of 10% and 69% for predicting no change", "least_change_taken_as_resolved": "17%"}}}, "atoms_in_the_cell": {"B": 14, "Ge": 9, "O": 65, "Si": 13}, "density_g_per_cm3": 2.634, "youngs_modulus_gpa": 40.459, "mean_coordination": 3.611, "mean_bond_length_angstrom": 1.575, "formation_energy_ev_per_atom": -2.481, "static_dielectric_constant": 4.214, "refractive_index": 1.526, "bulk_modulus_gpa": 27.199, "shear_modulus_gpa": 16.157, "electronic_dielectric_constant": 2.301, "hse06_gap_between_levels_at_gamma_ev": 6.41, "failures": [], "structure_from_the_learned_potential": {"cubic_cell_side_angstrom": 11.169, "positions_angstrom": {"B": [[1.451, 3.151, 3.857], [4.339, 9.114, 5.71], [4.977, 6.793, 4.834], [2.977, 9.236, 7.825], [2.233, 7.11, 0.842], [6.583, 6.24, 0.704], [6.327, 1.272, 5.524], [7.054, 2.616, 10.83], [10.472, 6.24, 9.405], [4.339, 7.227, 8.361], [7.767, 8.896, 8.091], [7.725, 3.878, 8.847], [1.052, 10.736, 8.699], [4.64, 10.6, 1.154]], "Ge": [[9.317, 8.51, 5.581], [6.272, 0.042, 8.007], [8.703, 7.906, 10.759], [0.537, 1.67, 10.78], [1.524, 4.847, 10.624], [4.615, 7.923, 10.982], [4.555, 1.3, 10.308], [5.516, 4.74, 7.484], [8.547, 1.812, 7.132]], "O": [[3.592, 9.727, 6.699], [5.348, 6.778, 0.918], [5.709, 1.177, 4.299], [6.344, 6.678, 4.861], [6.94, 5.162, 1.456], [3.187, 7.944, 8.188], [3.187, 2.034, 9.562], [4.399, 3.451, 7.76], [7.919, 3.392, 10.106], [10.956, 4.711, 6.558], [2.392, 4.093, 3.54], [9.776, 1.27, 2.191], [5.142, 0.015, 9.298], [1.15, 11.167, 5.893], [1.628, 6.547, 4.011], [4.283, 7.789, 5.457], [8.439, 8.281, 7.083], [10.227, 7.098, 10.447], [0.52, 11.076, 3.419], [8.477, 3.429, 7.785], [5.198, 7.539, 9.382], [0.895, 0.646, 0.973], [4.887, 9.549, 0.316], [10.52, 7.255, 5.877], [6.763, 4.828, 8.689], [7.434, 6.741, 10.932], [6.615, 9.544, 7.699], [0.883, 2.459, 2.851], [10.18, 1.338, 6.791], [3.108, 0.324, 4.134], [0.899, 0.726, 9.392], [5.751, 2.561, 10.445], [8.179, 8.913, 9.417], [2.237, 10.071, 8.625], [4.934, 10.524, 2.468], [9.866, 10.155, 5.631], [4.142, 0.618, 0.674], [4.637, 6.227, 7.488], [9.191, 3.761, 1.684], [7.57, 1.928, 0.726], [2.964, 4.699, 9.62], [6.212, 4.329, 5.944], [8.926, 8.614, 1.206], [1.899, 9.124, 4.259], [9.714, 6.271, 8.276], [7.813, 0.803, 8.376], [2.935, 7.465, 10.901], [5.604, 0.875, 6.628], [5.096, 9.895, 4.908], [9.181, 6.274, 2.382], [1.724, 3.238, 7.749], [7.763, 4.56, 3.812], [10.0, 2.036, 10.874], [8.499, 5.674, 6.027], [1.058, 2.933, 5.157], [1.268, 3.212, 11.141], [0.296, 5.323, 9.483], [1.574, 5.903, 0.853], [8.652, 8.344, 3.957], [2.365, 5.048, 5.986], [11.132, 10.284, 7.976], [4.237, 5.818, 4.224], [10.994, 8.14, 2.863], [2.234, 7.961, 1.904], [7.632, 1.687, 5.626]], "Si": [[8.287, 4.927, 2.326], [10.847, 11.035, 6.565], [0.21, 1.073, 2.383], [9.43, 7.861, 2.589], [7.217, 5.312, 5.126], [1.366, 7.942, 3.28], [9.94, 5.949, 6.696], [4.689, 11.124, 3.945], [1.215, 3.976, 6.4], [3.067, 3.375, 8.663], [2.687, 5.414, 4.436], [9.137, 2.255, 1.069], [1.711, 10.727, 4.444]]}}, "structure_relaxed_by_dft": {"cubic_cell_side_angstrom": 11.168, "positions_angstrom": {"B": [[1.45, 3.146, 3.868], [4.372, 9.129, 5.734], [4.982, 6.798, 4.852], [2.986, 9.247, 7.835], [2.243, 7.127, 0.853], [6.58, 6.226, 0.691], [6.342, 1.29, 5.491], [7.06, 2.614, 10.822], [10.47, 6.252, 9.401], [4.327, 7.214, 8.344], [7.746, 8.901, 8.089], [7.725, 3.888, 8.852], [1.047, 10.74, 8.697], [4.668, 10.578, 1.147]], "Ge": [[9.303, 8.507, 5.587], [6.251, 0.055, 7.98], [8.687, 7.914, 10.756], [0.533, 1.686, 10.769], [1.532, 4.875, 10.617], [4.625, 7.922, 10.963], [4.553, 1.294, 10.306], [5.508, 4.725, 7.492], [8.544, 1.822, 7.124]], "O": [[3.633, 9.749, 6.727], [5.339, 6.764, 0.9], [5.731, 1.173, 4.262], [6.348, 6.666, 4.885], [6.943, 5.15, 1.443], [3.181, 7.944, 8.176], [3.163, 2.049, 9.614], [4.405, 3.423, 7.783], [7.925, 3.41, 10.115], [10.961, 4.712, 6.565], [2.384, 4.095, 3.548], [9.78, 1.248, 2.191], [5.094, 0.026, 9.251], [1.141, 0.005, 5.884], [1.619, 6.54, 4.022], [4.305, 7.805, 5.475], [8.414, 8.275, 7.08], [10.213, 7.103, 10.449], [0.545, 11.055, 3.395], [8.473, 3.435, 7.784], [5.196, 7.534, 9.36], [0.912, 0.663, 0.962], [4.941, 9.546, 0.288], [10.514, 7.257, 5.893], [6.757, 4.838, 8.692], [7.43, 6.737, 10.918], [6.593, 9.55, 7.687], [0.879, 2.445, 2.868], [10.18, 1.345, 6.789], [3.125, 0.303, 4.144], [0.883, 0.737, 9.382], [5.764, 2.542, 10.406], [8.156, 8.926, 9.419], [2.23, 10.073, 8.626], [4.927, 10.481, 2.469], [9.851, 10.155, 5.638], [4.178, 0.609, 0.68], [4.614, 6.202, 7.477], [9.189, 3.744, 1.696], [7.563, 1.921, 0.725], [2.986, 4.709, 9.631], [6.209, 4.309, 5.951], [8.922, 8.614, 1.209], [1.894, 9.111, 4.288], [9.687, 6.252, 8.284], [7.802, 0.804, 8.36], [2.935, 7.491, 10.904], [5.608, 0.908, 6.6], [5.129, 9.906, 4.922], [9.172, 6.27, 2.375], [1.722, 3.242, 7.774], [7.751, 4.556, 3.808], [9.989, 2.022, 10.877], [8.502, 5.658, 6.022], [1.064, 2.926, 5.175], [1.219, 3.248, 11.129], [0.339, 5.378, 9.453], [1.584, 5.917, 0.86], [8.645, 8.336, 3.959], [2.374, 5.037, 5.997], [11.127, 10.283, 7.967], [4.23, 5.831, 4.235], [10.991, 8.13, 2.872], [2.245, 7.97, 1.925], [7.65, 1.706, 5.603]], "Si": [[8.284, 4.917, 2.325], [10.84, 11.04, 6.561], [0.218, 1.065, 2.377], [9.425, 7.857, 2.59], [7.215, 5.294, 5.132], [1.363, 7.94, 3.295], [9.934, 5.943, 6.704], [4.707, 11.112, 3.937], [1.216, 3.971, 6.417], [3.068, 3.373, 8.684], [2.684, 5.413, 4.446], [9.132, 2.24, 1.077], [1.719, 10.718, 4.446]]}}, "run_times": ["melt and quench on the learned potential PET-MAD-S 1.6 (with VASP's single points, to correct its pressure), 6 runs (98 to 101 atoms): 5,692 to 11,571 s each on 4 vCPUs (AMD EPYC).", "r²SCAN+rVV10 relaxation in VASP, 6 runs (98 to 101 atoms): 492 to 1,719 s each on 16 vCPUs (AMD EPYC, Intel Xeon).", "r²SCAN response to a field in VASP, 4 runs (98 to 101 atoms): 1,058 to 2,258 s each on 16 vCPUs (AMD EPYC, Intel Xeon).", "r²SCAN response to a field in VASP (again, by damped steps, as the Born charges had missed their sum rule), 3 runs (98 to 101 atoms): 1,181 to 1,934 s each on 16 vCPUs (AMD EPYC, Intel Xeon).", "r²SCAN+rVV10 force constants in VASP, 4 runs (98 to 101 atoms): 1,008 to 1,991 s each on 16 vCPUs (AMD EPYC, Intel Xeon).", "r²SCAN+rVV10 elastic constants in VASP, 6 runs (98 to 101 atoms): 1,295 to 2,770 s each on 16 vCPUs (AMD EPYC).", "HSE06 levels in VASP, 4 runs (98 to 101 atoms): 172 to 244 s each on 16 vCPUs (AMD EPYC, Intel Xeon).", "r²SCAN optical spectrum in VASP, 4 runs (98 to 101 atoms): 447 to 547 s each on 16 vCPUs (AMD EPYC, Intel Xeon)."]}